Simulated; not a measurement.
{"what": "The passage of one Rh atom through monolayer h-BN with a divacancy.", "series": ["Metals through monolayer h-BN with a divacancy (the metal changes)", "Rh through openings in monolayer h-BN (the opening changes)", "Rh through sheets with a divacancy (the sheet changes)"], "method": "Plane-wave PAW DFT in our DFT code, with a smooth cutoff about 510 eV, Gaussian smearing of 0.01 eV, a dipole correction and a search for lower electronic states at each minimum and top. Structures, and every value that names no other method, are from r²SCAN+rVV10 on Γ alone, at its own lattice constant. The values of HSE06+rVV10, rev-vdW-DF2, RPBE are single points at those structures, and not their own minima or saddles. HSE06's rVV10 has our DFT code's own fitted damping. RPBE has no dispersion. The periodic cell is neutral, with one guest, and the sheet free-standing, with no substrate, metal film or field. Energies are static, with no zero-point or thermal terms, and with collinear spin and no spin–orbit coupling.", "search": "The learned potential PET-MAD-S 1.6 proposed the structures: it dropped the atom on up to ten spots of each face (or of one, where they're alike) and put it at 16 random places in the sheet, all within 2.5 Å of the defect's middle, and relaxed 1 way through, of which 1 had its minima relaxed in DFT. The minima and tops given here were then relaxed in r²SCAN+rVV10, with every atom free and the cell fixed, the tops by a climbing elastic band. The atom was also dropped into the widest channel in r²SCAN+rVV10 itself. The path is the lowest over all those hops, which may be joined through copies by symmetry. Hops that looked far lower than the highest weren't climbed. No path was tried on which the atom stays behind in place of one of the sheet's, so a lower route may exist.", "lab_check": "The barriers are unchecked, as we found no measured one for a metal's passage through a known opening. Against related measurements, mostly on supported sheets or bulk crystals, r²SCAN+rVV10 missed two of our marks. Taking a top under the free atom's energy plus 0.3 eV as passable, it gave 4 of 5 reported outcomes (3 of them inferred with DFT's help), but not the only one that was blocked, Au at bilayer silica. For K on graphene it gave a binding 46% (0.46 eV) stronger, and a height just over 7% lower, than those on graphite, against marks of 25% and 7%. It met our marks on 6 bond lengths in graphene's holes (1.2% off on average; 4 are EXAFS fits of N-doped carbon powders) and on adatoms' sites and magnetism (5 of 6 right, but not Co's site).", "known_errors": "The search can miss a lower path or minimum. A second one, with other random starts and twice the effort, moved 5 of 58 random cases' barriers by over 0.1 eV: one down by 0.4 eV (53%), and four up by 8 to 14%. Another learned potential led DFT to a barrier over 0.1 eV lower in 2 of 27 (by 4 to 5%), and to such a deeper minimum in 1 of 28 (by 7% of its binding). Cells about twice as large moved 10 barriers by 0.05 eV on average (1.5% of their mean, but 45% of the smallest), and their binding energies by up to 7%, though the cases that depend most on the k-mesh weren't among them. In 4 cases VASP, on the same structures, differed by up to 0.02 eV in the barrier (at most 8%) and up to 0.13 eV in the binding energy (29% of that one).", "definitions": "A minimum counts if the guest has pulled none of the sheet's atoms from its place and lies within 3.3 Å of the defect's axis, or else only where no other was found. A landing is the lowest such one that an atom dropped from that side relaxed into, which can lie within the sheet, or at which the proposed paths stopped at over 0.5 Å from the middle on that side, if the way from there has the same top. A barrier is the path's top over that landing, so it leaves out the energy to get away again afterwards. The binding energy is the free atom's and the empty sheet's, less that of the deepest minimum that counts, which needn't lie on the path. A height is over the sheet's middle plane, as that lies about the atom. The solid metal is fcc Rh.", "empty_sheet": {"cell": "B35N35", "unstrained_lattice_constant_A": 2.499, "faces_are_alike": true, "widest_straight_channel_radius_to_the_nuclei_A": 1.9, "buckling_A": 0.02, "cell_moment_muB": {"r²SCAN+rVV10": 0.0, "HSE06+rVV10": 0.0, "rev-vdW-DF2": 0.0, "RPBE": 0.0}, "highest_filled_and_lowest_empty_level_from_the_upper_vacuum_eV": {"r²SCAN+rVV10": [-6.04, -4.43], "HSE06+rVV10": [-6.59, -4.02]}, "about": "This is the lowest form that was found from starts near the plain cut. One whose atoms have hopped to other sites could be lower.", "largest_move_as_the_opening_relaxed_A": 0.24}, "free_atom_moment_muB": {"r²SCAN+rVV10": 3.0, "HSE06+rVV10": 3.0, "rev-vdW-DF2": 3.0, "RPBE": 3.0}, "outcome": "In r²SCAN+rVV10 the opening holds the atom 6.8 eV more tightly than the perfect sheet does, so getting away costs more than passing.", "energies": {"barrier_from_above_eV": {"r²SCAN+rVV10": 0.71, "HSE06+rVV10": 0.66, "rev-vdW-DF2": 0.77, "RPBE": 0.8}, "binding_energy_eV": {"r²SCAN+rVV10": 7.76, "HSE06+rVV10": 7.51, "rev-vdW-DF2": 7.98, "RPBE": 6.88}, "top_over_the_free_atom_eV": {"r²SCAN+rVV10": -7.05, "HSE06+rVV10": -6.85, "rev-vdW-DF2": -7.21, "RPBE": -6.08}, "deepest_minimum_over_the_solid_metal_eV": {"r²SCAN+rVV10": -1.98}, "top_over_the_solid_metal_eV": {"r²SCAN+rVV10": -1.26}, "deepest_minimum_over_an_adatom_on_the_perfect_sheet_eV": {"r²SCAN+rVV10": -6.76, "HSE06+rVV10": -6.56, "rev-vdW-DF2": -6.65, "RPBE": -6.29}, "top_over_an_adatom_on_the_perfect_sheet_eV": {"r²SCAN+rVV10": -6.05, "HSE06+rVV10": -5.9, "rev-vdW-DF2": -5.88, "RPBE": -5.49}}, "agreement": {"barrier_from_above": "The 4 functionals span 0.14 eV (20% of r²SCAN+rVV10's value), and agree on the sign.", "binding_energy": "The 4 functionals span 1.10 eV (14% of r²SCAN+rVV10's value), and agree on the sign.", "top_over_the_free_atom": "The 4 functionals span 1.13 eV (16% of r²SCAN+rVV10's value), and agree on the sign."}, "rates": {"about": "log₁₀ of the passages a second of an atom at the upper landing, by Arrhenius's law with an assumed, and not calculated, attempt frequency of 10¹³ per second. It leaves out getting away on the far side, and the atom's leaving by easier ways.", "at_100_C": {"r²SCAN+rVV10": 3.4, "HSE06+rVV10": 4.1, "rev-vdW-DF2": 2.6, "RPBE": 2.2, "spread_in_decades": 1.9}, "at_400_C": {"r²SCAN+rVV10": 7.7, "HSE06+rVV10": 8.1, "rev-vdW-DF2": 7.2, "RPBE": 7.0, "spread_in_decades": 1.0}}, "landing_from_above": {"height_A": 0.83, "nearest_neighbours_A": {"N": [1.97, 2.0], "B": [2.13, 2.14]}, "guest_hirshfeld_moment_muB": 0.64, "guest_bader_charge_e": 0.31, "largest_move_of_a_sheet_atom_A": 0.4, "cell_moment_muB": {"r²SCAN+rVV10": 1.0, "HSE06+rVV10": 1.0, "rev-vdW-DF2": 1.0, "RPBE": 1.0}, "highest_filled_and_lowest_empty_level_from_the_upper_vacuum_eV": {"r²SCAN+rVV10": [-4.9, -4.02], "HSE06+rVV10": [-5.51, -3.66]}}, "top_of_the_path": {"height_A": 0.24, "nearest_neighbours_A": {"N": [1.92, 2.0, 2.29], "B": [1.95, 2.21, 2.37]}, "guest_hirshfeld_moment_muB": 0.75, "guest_bader_charge_e": 0.41, "largest_move_of_a_sheet_atom_A": 0.82, "cell_moment_muB": {"r²SCAN+rVV10": 1.0, "HSE06+rVV10": 1.0, "rev-vdW-DF2": 1.0, "RPBE": 1.0}, "highest_filled_and_lowest_empty_level_from_the_upper_vacuum_eV": {"r²SCAN+rVV10": [-5.39, -4.72], "HSE06+rVV10": [-6.05, -4.19]}, "energy_of_bending_the_sheet_alone_eV": 1.28}, "path": {"about": "From above to below, in r²SCAN+rVV10. Energies count from the landing from above, and the images' include the smearing's entropy.", "steps": [{"minimum_eV": 0.0, "height_A": 0.83, "nearest_neighbours_A": {"N": [1.97, 2.0], "B": [2.13, 2.14]}}, {"hop": "climbed", "top_eV": 0.71, "images_height_A": [0.83, 0.81, 0.24, -0.44, -0.61, -0.77, -0.83], "images_eV": [0.0, 0.02, 0.71, 0.18, 0.06, 0.02, 0.0], "images_cell_moment_muB": [1.0, 1.0, 1.0, 1.0, 1.0, 1.0, 1.0]}, {"minimum_eV": 0.0, "height_A": -0.83, "nearest_neighbours_A": {"N": [1.97, 2.0], "B": [2.13, 2.14]}}], "crosses_this_far_from_the_axis_A": 0.3}, "structures": {"about": "Cartesian positions in Å, from r²SCAN+rVV10, of the guest and of 24 of the sheet's atoms about its way.", "cell": [[14.996, 0.0, 0.0], [-7.498, 12.987, 0.0], [0.0, 0.0, 14.0]], "empty": ["B -1.95 2.53 0.00", "N -0.71 1.88 0.00", "N -1.90 3.98 0.00", "B 1.90 -3.95 0.00", "B 0.79 -1.63 0.00", "N 1.93 -2.51 0.00", "B 1.81 0.13 0.00", "N 3.14 -0.41 0.00", "B 0.60 2.41 0.00", "N 1.81 1.63 0.00", "B -0.63 4.66 0.00", "N 0.61 3.90 0.00", "B 3.19 -1.84 0.00", "B 4.37 0.33 0.00", "B 3.07 2.43 0.00", "N 4.35 1.77 0.00", "N -4.39 -0.34 0.00", "N -3.07 -2.48 0.00", "B -3.17 0.42 0.00", "N -1.98 -0.32 -0.01", "N -3.20 1.85 0.00", "B -0.57 -3.87 0.00", "B -1.79 -1.72 0.00", "N -0.51 -2.38 0.00"], "landing_from_above": ["Rh -0.10 0.06 0.97", "B -1.84 2.53 0.20", "N -0.58 1.90 0.35", "N -1.86 3.98 0.08", "B 1.86 -3.97 0.03", "B 0.57 -1.84 0.27", "N 1.84 -2.52 0.13", "B 1.84 0.41 0.14", "N 3.07 -0.35 0.06", "B 0.63 2.58 0.14", "N 1.88 1.83 0.07", "B -0.63 4.71 0.02", "N 0.64 4.01 0.00", "B 3.09 -1.80 0.09", "B 4.35 0.37 0.00", "B 3.14 2.54 -0.02", "N 4.37 1.81 -0.03", "N -4.34 -0.37 0.03", "N -3.13 -2.55 -0.07", "B -3.06 0.35 0.14", "N -1.85 -0.45 0.22", "N -3.09 1.79 0.17", "B -0.63 -4.01 -0.05", "B -1.89 -1.85 0.06", "N -0.64 -2.58 0.05"], "top_of_the_path": ["Rh 0.02 0.31 0.42", "B -1.92 2.61 0.41", "N -0.69 2.05 0.80", "N -1.90 4.03 0.16", "B 1.86 -3.97 -0.15", "B 0.61 -1.78 0.01", "N 1.86 -2.52 -0.11", "B 1.93 0.26 0.04", "N 3.15 -0.39 -0.11", "B 0.56 2.62 0.43", "N 1.80 1.74 0.28", "B -0.65 4.73 0.11", "N 0.62 4.02 0.18", "B 3.13 -1.84 -0.14", "B 4.40 0.35 -0.05", "B 3.09 2.49 0.15", "N 4.35 1.78 0.04", "N -4.33 -0.36 0.07", "N -3.11 -2.54 -0.02", "B -3.05 0.36 0.17", "N -1.82 -0.42 0.16", "N -3.12 1.82 0.24", "B -0.62 -3.99 -0.10", "B -1.86 -1.83 0.02", "N -0.61 -2.56 -0.05"]}, "run_times": ["relaxation with r²SCAN+rVV10 in our DFT code (2 atoms): 4 s on 8 vCPUs (AMD EPYC).", "starting structures, relaxed by the learned potential PET-MAD-S 1.6 (70 atoms): 67 s on 4 vCPUs (AMD EPYC).", "r²SCAN+rVV10 relaxations in our DFT code, with searches for lower electronic states, 22 runs (70 to 71 atoms): 45 to 178 s each on 16 vCPUs (AMD EPYC).", "a search for resting places and paths, by the learned potential PET-MAD-S 1.6 (71 atoms): 271 s on 8 vCPUs (AMD EPYC).", "r²SCAN+rVV10 climbing elastic band in our DFT code, with a search for lower electronic states at its top, 2 runs (71 atoms): 776 to 875 s each on 16 vCPUs (AMD EPYC).", "single points in our DFT code, with searches for lower electronic states, by r²SCAN+rVV10, rev-vdW-DF2, RPBE, 4 runs (1 to 71 atoms): 53 to 113 s each on 16 vCPUs (AMD EPYC).", "HSE06+rVV10 single point in our DFT code, started from r²SCAN+rVV10's, with searches for lower electronic states, 4 runs (1 to 71 atoms): 14 to 28 s each on one H200.", "single points in our DFT code, with searches for lower electronic states, by r²SCAN+rVV10 (70 atoms): 57 s on 16 vCPUs (AMD EPYC).", "r²SCAN+rVV10 relaxation of the solid metal in our DFT code (1 atoms): 10 s on 8 vCPUs (AMD EPYC)."]}